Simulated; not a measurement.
{"formula": "La6Al2SiS14", "space_group": "P3", "property": "electronic permittivity and Born charges", "method": {"name": "HSE06 perturbation theory, with the ions held, on the structure from r²SCAN", "program": "dft", "known_error": "In our tests of HSE06 on 19 crystals without moments, the electronic permittivity was typically 2% from the measured one, and at worst 35% too low."}, "notes": ["The indices and the reflectance, at normal incidence, hold well below the gap and above the vibrations, and the polarisability is by Clausius and Mossotti's relation. A single permittivity is a mean over directions, and the single index and the reflectance follow from the mean electronic permittivity. The principal indices are listed lowest first, and the birefringence is their spread.", "Tensors have x along a and y in the plane of a and b, and a Born tensor is that of the atom at its site's listed position, with a row for each direction of the field. An element's sites are numbered in the structure's order.", "The structure's stability wasn't tested in HSE06.", "The remaining notes are on the crystal's structure and ground state.", "The gap in r²SCAN is typically 20 to 30% too narrow, by our tests."], "caution": "Some of these results are doubtful; see the notes after them.", "structure": {"cell": {"a": 10.287, "c": 5.895}, "sites": [["La", "3d", 0.1009, 0.2999, 0], ["La", "3d", 0.46, 0.4311, 0.5121], ["Al", "1a", 0, 0, 0.5855], ["Al", "1b", "1/3", "2/3", 0.7407], ["Si", "1c", "2/3", "1/3", 0.0915], ["S", "1a", 0, 0, 0.2122], ["S", "1c", "2/3", "1/3", 0.7348], ["S", "3d", 0.1032, 0.5817, 0.9683], ["S", "3d", 0.1818, 0.4349, 0.5103], ["S", "3d", 0.2312, 0.1468, 0.73], ["S", "3d", 0.4487, 0.1903, 0.2288]], "relaxed_in": "r²SCAN", "starting_structure": "a guess, made by putting other elements into another crystal's structure, and relaxing or resizing it with learned potentials"}, "values": {"electronic_permittivity": 5.87, "refractive_index": 2.42, "principal_refractive_indices": [2.392, 2.438, 2.438], "birefringence": 0.046, "reflectance_below_the_gap": 0.173, "electronic_polarisability_Å3_per_formula_unit": 79.8, "electronic_permittivity_tensor": [[5.94, 0, 0], [0, 5.94, 0], [0, 0, 5.72]], "born_charges_e": [{"site": "La1", "mean": 4.15, "tensor": [[3.71, 0.18, -0.28], [0.1, 5.09, 0.31], [-0.27, -0.1, 3.65]]}, {"site": "La2", "mean": 4.14, "tensor": [[4.51, -0.58, -0.74], [-0.66, 4.17, 0.02], [-0.5, 0, 3.74]]}, {"site": "Al1", "mean": 2.58, "tensor": [[2.39, -0.16, 0], [0.16, 2.39, 0], [0, 0, 2.96]]}, {"site": "Al2", "mean": 2.97, "tensor": [[3.11, 0.02, 0], [-0.02, 3.11, 0], [0, 0, 2.68]]}, {"site": "Si", "mean": 2.83, "tensor": [[2.61, -0.15, 0], [0.15, 2.61, 0], [0, 0, 3.28]]}, {"site": "S1", "mean": -2.35, "tensor": [[-2.2, 0.06, 0], [-0.06, -2.2, 0], [0, 0, -2.67]]}, {"site": "S2", "mean": -2.1, "tensor": [[-1.8, 0.01, 0], [-0.01, -1.8, 0], [0, 0, -2.69]]}, {"site": "S3", "mean": -2.53, "tensor": [[-2.15, 0.33, 0.23], [0.39, -2.93, 0.1], [0.32, 0.14, -2.52]]}, {"site": "S4", "mean": -2.58, "tensor": [[-3.11, 0.16, -0.13], [0.28, -2.1, -0.42], [-0.06, -0.51, -2.54]]}, {"site": "S5", "mean": -2.35, "tensor": [[-2.27, 0.07, -0.09], [-0.05, -3.01, 0.36], [-0.02, 0.31, -1.77]]}, {"site": "S6", "mean": -2.13, "tensor": [[-2.09, -0.09, 0.2], [-0.14, -2.56, -0.06], [0.09, -0.19, -1.74]]}]}, "ground_state": {"method": "r²SCAN", "program": "dft", "energy_above_hull_meV_per_atom": 0, "magnetic_order": "none"}, "notes_on_the_results": {"notes": ["Those differ slightly, which adds to the error of any difference between the runs, and can by itself fail a check.", "The field's k-mesh was a little too coarse. So HSE06's response is corrected by two thirds of the change that r²SCAN shows from that mesh to a converged one, since HSE06's electronic permittivity changed by about that share in our tests. Uncorrected, the mean electronic permittivity is 5.74."]}, "run_times": {"this_property": ["HSE06 single point (23 atoms, 9 k-points): 21 s on 16 vCPUs (AMD EPYC).", "HSE06 DFPT permittivity and Born charges with their ground state (23 atoms, 9 k-points): 6.9 min on 32 vCPUs (AMD EPYC).", "r²SCAN DFPT permittivity and Born charges with their ground state (23 atoms, 9 k-points): 49 s on 16 vCPUs (AMD EPYC).", "r²SCAN DFPT permittivity and Born charges with their ground state (23 atoms, 36 k-points, further k-points of its own for the field's response): 30 s on 16 vCPUs (AMD EPYC).", "Together these used 4.1 vCPU-hours."]}}